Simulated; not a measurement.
{"formula": "Ti3Pd2Al2", "space_group": "R-3m", "property": "relaxed structure and formation energy", "method": {"name": "r²SCAN", "program": "dft", "known_error": "On alloys and other crystals with few anions or none in our tests, it missed measured formation enthalpies by 0.05 eV per atom and volumes by 1.5% on average. Its competing phases and elements may have used any of our builds. Put on one zero, their energies agreed within 0.13 meV per atom in nine of ten, but about one magnetic run in fifty ended in another state."}, "notes": ["A learned potential took the relaxation's first steps, and DFT finished it. No distortion of lower symmetry was looked for, except any that an order of spins or orbitals brings, so the crystal may be unstable against one.", "The hull is built from a list of measured and predicted phases of these elements, in the same method. Most of those were relaxed by a learned potential and then loosely by DFT, which in a few left the potential's cell as it was.", "In our tests the cohesive energies of 22 transition metals missed by 0.4 eV per atom on average, and a compound carries its elements' errors in proportion.", "The states at the Fermi level are averaged over about 0.1 eV.", "A label such as Ti1 counts that element's sites, in the structure's order.", "The formation energy is relative to ω-Ti (lower in r²SCAN than its usual form), fcc Pd (ferromagnetic in r²SCAN, unlike the real metal; the moments lower that metal by about 10 meV per Pd atom) and fcc Al.", "Our list of phases has no other structure of this formula, so none was compared.", "r²SCAN can give a metal moments that are too large, or that the real one lacks, and can choose the wrong order."], "values": {"formation_energy_eV_per_atom": -0.578, "energy_above_hull_meV_per_atom": 32, "cohesive_energy_eV_per_atom": 4.78, "band_gap_eV": 0.0, "states_at_fermi_level_per_eV_per_atom": 0.33, "unenhanced_sommerfeld_coefficient_mJ_per_K2_per_mol_of_atoms": 0.79, "density_g_per_cm3": 6.18, "volume_Å3_per_atom": 15.76, "magnetic_order": "ferromagnetic", "kind_of_order_is_decided_in_this_method": true, "net_moment_μB_per_formula_unit": 3.95, "dimensions_of_bonding": 3, "is_polar": false, "nearest_neighbours_Å": {"Pd–Al": 2.64, "Ti–Pd": 2.64}, "neighbours": {"Ti1": "6 Pd at 2.77 Å, 2 Ti at 2.79 Å and 6 Al at 3.07 Å", "Ti2": "4 Pd (1 at 2.64 and 3 at 3.09 Å), 4 Ti (3 at 2.71 and 1 at 2.79 Å) and 3 Al at 2.78 Å", "Pd": "7 Ti (1 at 2.64, 3 at 2.77 and 3 at 3.09 Å) and 4 Al (3 at 2.64 and 1 at 2.76 Å)", "Al": "4 Pd (3 at 2.64 and 1 at 2.76 Å), 6 Ti (3 at 2.78 and 3 at 3.07 Å) and 1 Al at 3.08 Å"}, "shortest_distances_of_other_pairs_Å": {"Pd–Pd": 3.32}, "lowest_mixture_of_other_formulas": [{"formula": "TiPdAl", "space_group": "P6_3/mmc", "share_of_atoms": 0.75, "formation_energy_eV_per_atom": -0.691, "structure_is_by_analogy": true}, {"formula": "Ti3Al", "space_group": "P6_3/mmc", "share_of_atoms": 0.143, "formation_energy_eV_per_atom": -0.296, "structure_is_from": "the Materials Project"}, {"formula": "Ti2Pd", "space_group": "I4/mmm", "share_of_atoms": 0.107, "formation_energy_eV_per_atom": -0.453, "structure_is_from": "the Materials Project"}], "energy_above_that_mixture_meV_per_atom": 32}, "structure": {"cell": {"a": 4.432, "c": 19.456}, "sites": [["Ti", "3a", 0, 0, 0], ["Ti", "6c", 0, 0, 0.1436], ["Pd", "6c", 0, 0, 0.2791], ["Al", "6c", 0, 0, 0.4208]], "relaxed_in": "r²SCAN", "before_relaxation": {"source": "a calculated one from the Alexandria database", "space_group": "R-3m", "cell": {"a": 4.466, "c": 19.144}, "sites": [["Ti", "3a", 0, 0, 0], ["Ti", "6c", 0, 0, 0.1433], ["Pd", "6c", 0, 0, 0.2813], ["Al", "6c", 0, 0, 0.4242]]}}, "run_times": {"relaxation_and_ground_state": ["The learned potential PET-MAD, first guess at the structure, which DFT may not use (7 atoms): 14 s on 4 vCPUs (AMD EPYC).", "r²SCAN single point, 8 runs: from 8 s (7 atoms, 392 k-points, light settings) to 59 s (14 atoms, 196 k-points, spin-polarised, light settings) on 4 vCPUs (Intel Xeon), summing to 3.4 min.", "r²SCAN single point, 3 runs (14 atoms, 196 k-points, spin-polarised, light settings): 10 to 23 s each on 16 vCPUs, summing to 48 s.", "r²SCAN relaxation (7 atoms, 392 k-points, spin-polarised, 6 steps): 74 s on 16 vCPUs (Intel Xeon).", "r²SCAN single point (14 atoms, 196 k-points, spin-polarised, light settings): 81 s on 4 vCPUs (Intel Xeon).", "r²SCAN single point (14 atoms, 196 k-points, spin-polarised, light settings): 57 s on 16 vCPUs (Intel Xeon).", "r²SCAN relaxation, 4 runs (14 atoms, spin-polarised): from 20 s (196 k-points, 4 steps) to 27 s (432 k-points, 3 steps) on 16 vCPUs (Intel Xeon), summing to 95 s.", "r²SCAN single point with band energies (7 atoms, 864 k-points, bands at 213 k-points, spin-polarised): 15 s on 16 vCPUs (Intel Xeon).", "Together these used 97 vCPU-minutes."]}}